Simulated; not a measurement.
{"material": "Zn(0001) on Si-ended La₂SiO₅(010) (X1 oxyorthosilicate structure)", "family": "metal films on oxides and halides", "design": {"metal": "Zn(0001)", "substrate": "La2SiO5(010):Si"}, "interface": "Zn(0001) on Si-ended La₂SiO₅(010) (X1 oxyorthosilicate structure)", "metal_structure": "hcp", "model": "A clean film on a clean face, at 0 K. It is strained to a common cell with at least six of its atoms to a layer, and never to a smaller one or a multiple of that, even where the two lattices match, so it usually meets the face at many different sites. The work of adhesion is the work to part them, or twice the metal's surface energy if that is less. The contact angle follows from it by the Young–Dupré equation.", "method": "r²SCAN+rVV10 with PAW at 450 eV, in the DFT code. The learned potential PET-MAD searched for the face's reconstruction and the film's placing, and DFT relaxed the lowest that it found, with the ceramic's lower half held and the film's outer layers rigid. There is no dipole correction. Each material's crystal and surface energy, and an insulator's band edges, were calculated once beforehand, and aren't among this design's timed runs.", "check_against_measurements": {"summary": "The work of adhesion was compared with published wetting, mostly read at second hand (Harding 1970, Ogino 1973, Li 1992, Gladkikh 2015, and others). Nearly all is of liquid drops, whose works were divided by 0.78, the median ratio of the liquids' measured tensions to the calculated surface energies. On 46 pairs, changes were 0.73 J/m² off, against 0.84 for predicting none, but changes of substrate alone were no better than predicting none, and Fe, Co and Ni on silica came out about 1 J/m² too low. So the least change is supported only for a change of metal. A single contact angle, fitted to all pairs, does better, at 0.60. Pairs that reacted in the laboratory were left out, though some are allowed here, such as Ti on MgO. The angle was not scored, and the height and the barrier are unchecked. Three pairs that were found later, on Y₂O₃ and BaTiO₃, were missed by 0.4 to 0.6 J/m², and leave those figures nearly as they are. Only 16 of the listed crystals were compared, so the rest are unchecked, as are films of Sb, Bi and compounds.", "properties": {"work of adhesion": {"bar": "missed, with an error in a change of 0.73 J/m² where at most 0.45 was allowed, and 73% of signs right where 80% were needed", "least_change_taken_as_resolved": "0.8 J/m²"}}, "failed": {"a work of adhesion's change between two substrates": "an error in a change of 0.68 J/m², against a bar of 0.45 and 0.60 for predicting no change"}}, "warnings": ["This face's ending names its highest atoms, or an ionic crystal's highest cation, which needn't make up its whole outer plane."], "work_of_adhesion_J_per_m2": 0.59, "work_to_part_J_per_m2": 0.59, "work_to_part_before_sides_relax_J_per_m2": 0.77, "work_to_part_by_PET_MAD_J_per_m2": 0.35, "given_back_as_sides_relax_J_per_m2": {"film": 0.06, "ceramic": 0.13}, "contact_angle_degrees": 89, "metal_surface_energy_J_per_m2": 0.58, "ceramic_surface_energy_mean_of_both_faces_J_per_m2": 1.41, "first_layer_above_highest_ceramic_atom_angstrom": 2.29, "first_layer_to_nearest_ceramic_atom": {"Zn–La": {"least_angstrom": 3.53, "mean_angstrom": 4.13, "film_atoms": 10, "film_atoms_near_the_least": 4, "near_means_within_angstrom": 0.35}, "Zn–O": {"least_angstrom": 2.09, "mean_angstrom": 3.24, "film_atoms": 10, "film_atoms_near_the_least": 2, "near_means_within_angstrom": 0.35}, "Zn–Si": {"least_angstrom": 3.2, "mean_angstrom": 4.14, "film_atoms": 10, "film_atoms_near_the_least": 2, "near_means_within_angstrom": 0.35}}, "in_the_top_angstrom_of_a_cell_of_the_bare_face": "4 O and 1 Si", "area_angstrom2": 61.9, "film_principal_strains": [0.0288, 0.0144], "angle_as_laid_between_film_shortest_in_plane_bond_and_face_shortest_repeat_degrees": 19.3, "k_mesh": [4, 3, 1], "electron_barrier_with_HSE06_edges_eV": 2.07, "ceramic_HSE06_gap_on_its_mesh_eV": 6.28, "barrier_range_over_the_middle_atoms_eV": 0.69, "barrier_definition": "The bulk's HSE06 conduction edge, lined up on the electrostatic potential at the slab's middle atoms, less the slab's r²SCAN+rVV10 Fermi level. The range is the span of those atoms' line-ups. That span is between single sites of a thin, relaxed slab, and isn't the mean's error. In 173 test designs the innermost atoms alone moved the mean by at most about 0.25 eV.", "bulk_HSE06_and_r2SCAN_edges_seconds_on_16_CPUs": 377, "crystals": ["La₂SiO₅ is indexed in P21/c, with a = 9.288 Å, b = 7.463 Å, c = 7.031 Å, β = 108.5°, as DFT relaxed it. It started from the Materials Project's entry mp-5152, which PET-MAD relaxed first."], "structure_relaxed_by_PET_MAD": {"cell_angstrom": [[7.031, 0.0, 0.0], [-2.953, 8.806, 0.0], [0.0, 0.0, 34.688]], "elements": ["La", "O", "O", "La", "O", "O", "La", "O", "O", "La", "Si", "O", "O", "O", "O", "Si", "La", "O", "O", "La", "O", "O", "La", "O", "O", "La", "Si", "O", "O", "O", "O", "Si", "La", "O", "O", "La", "O", "O", "La", "O", "O", "La", "Si", "O", "O", "O", "O", "Si", "La", "O", "O", "La", "O", "O", "La", "O", "O", "La", "Si", "O", "O", "O", "O", "Si", "Zn", "Zn", "Zn", "Zn", "Zn", "Zn", "Zn", "Zn", "Zn", "Zn", "Zn", "Zn", "Zn", "Zn", "Zn", "Zn", "Zn", "Zn", "Zn", "Zn", "Zn", "Zn", "Zn", "Zn", "Zn", "Zn", "Zn", "Zn", "Zn", "Zn", "Zn", "Zn", "Zn", "Zn", "Zn", "Zn", "Zn", "Zn", "Zn", "Zn"], "positions_angstrom": [[0.23, 4.058, 5.5], [2.552, 3.244, 5.532], [-1.67, 5.214, 5.526], [2.354, 1.111, 5.811], [1.194, 8.275, 6.487], [0.144, 1.628, 5.527], [5.957, 1.136, 7.429], [1.504, 5.578, 7.096], [-0.82, 3.433, 7.473], [3.935, 4.529, 7.015], [1.456, 7.134, 7.601], [3.751, 1.999, 7.805], [1.385, 1.006, 8.055], [2.86, 7.541, 8.376], [0.318, 7.122, 8.813], [2.566, 1.809, 8.922], [0.106, 4.657, 9.191], [4.874, 5.478, 9.228], [2.184, 3.332, 9.354], [-1.948, 7.829, 9.542], [6.316, 0.836, 10.131], [2.873, 0.88, 10.206], [1.556, 7.848, 10.911], [-1.085, 3.371, 11.02], [1.389, 5.478, 11.103], [3.622, 4.504, 10.999], [6.129, 1.794, 11.424], [3.756, 7.014, 11.508], [-0.803, 7.628, 11.762], [4.873, 1.211, 12.289], [0.327, 1.808, 12.521], [-2.058, 7.032, 12.609], [0.476, 4.348, 12.977], [2.731, 3.413, 12.986], [5.169, 5.481, 13.058], [2.553, 1.027, 13.054], [1.054, 7.913, 13.961], [-2.356, 7.973, 13.875], [6.076, 1.147, 14.707], [1.826, 5.478, 14.832], [-0.747, 3.536, 14.828], [3.982, 4.22, 14.856], [1.482, 7.025, 15.226], [3.856, 1.773, 15.327], [1.403, 1.264, 15.286], [2.685, 7.785, 16.052], [0.316, 6.849, 16.386], [2.556, 1.735, 16.307], [0.259, 4.413, 16.923], [4.848, 5.257, 16.87], [2.494, 3.212, 16.962], [-1.93, 7.513, 16.244], [-0.618, 1.768, 17.134], [2.536, 0.566, 17.479], [1.836, 7.892, 18.456], [-0.897, 3.652, 18.891], [2.012, 5.625, 18.43], [3.776, 4.391, 18.8], [-0.625, 2.058, 18.724], [4.512, 8.036, 18.456], [-0.214, 8.451, 19.804], [5.306, 1.178, 19.511], [0.918, 1.7, 19.295], [1.598, 0.276, 18.892], [3.352, 2.7, 22.211], [0.826, 1.847, 22.195], [5.354, 1.004, 21.587], [1.378, 4.492, 22.102], [-1.153, 3.603, 22.117], [1.889, 7.164, 22.219], [-0.65, 6.203, 22.209], [3.879, 5.374, 22.152], [-0.116, 8.859, 21.813], [-2.667, 8.026, 22.241], [4.382, 3.878, 24.491], [1.861, 2.994, 24.518], [-0.677, 2.105, 24.496], [2.376, 5.647, 24.483], [-0.131, 4.745, 24.529], [2.883, 8.309, 24.546], [0.377, 7.429, 24.468], [-2.139, 6.521, 24.523], [3.861, 1.228, 24.44], [-1.612, 9.167, 24.5], [3.354, 2.707, 26.818], [0.837, 1.827, 26.818], [5.351, 0.946, 26.818], [1.357, 4.468, 26.818], [-1.16, 3.588, 26.818], [1.878, 7.11, 26.818], [-0.639, 6.23, 26.818], [3.875, 5.349, 26.818], [-0.119, 8.872, 26.818], [-2.636, 7.991, 26.818], [4.367, 3.881, 29.188], [1.85, 3.001, 29.188], [-0.668, 2.12, 29.188], [2.37, 5.643, 29.188], [-0.147, 4.762, 29.188], [2.89, 8.284, 29.188], [0.373, 7.404, 29.188], [-2.144, 6.523, 29.188], [3.846, 1.24, 29.188], [-1.624, 9.165, 29.188]]}, "structure_relaxed_by_DFT": {"cell_angstrom": [[7.031, 0.0, 0.0], [-2.953, 8.806, 0.0], [0.0, 0.0, 34.688]], "elements": ["La", "O", "O", "La", "O", "O", "La", "O", "O", "La", "Si", "O", "O", "O", "O", "Si", "La", "O", "O", "La", "O", "O", "La", "O", "O", "La", "Si", "O", "O", "O", "O", "Si", "La", "O", "O", "La", "O", "O", "La", "O", "O", "La", "Si", "O", "O", "O", "O", "Si", "La", "O", "O", "La", "O", "O", "La", "O", "O", "La", "Si", "O", "O", "O", "O", "Si", "Zn", "Zn", "Zn", "Zn", "Zn", "Zn", "Zn", "Zn", "Zn", "Zn", "Zn", "Zn", "Zn", "Zn", "Zn", "Zn", "Zn", "Zn", "Zn", "Zn", "Zn", "Zn", "Zn", "Zn", "Zn", "Zn", "Zn", "Zn", "Zn", "Zn", "Zn", "Zn", "Zn", "Zn", "Zn", "Zn", "Zn", "Zn", "Zn", "Zn"], "positions_angstrom": [[0.23, 4.058, 5.5], [2.552, 3.244, 5.532], [-1.67, 5.214, 5.526], [2.354, 1.111, 5.811], [1.194, 8.275, 6.487], [0.144, 1.628, 5.527], [5.957, 1.136, 7.429], [1.504, 5.578, 7.096], [-0.82, 3.433, 7.473], [3.935, 4.529, 7.015], [1.456, 7.134, 7.601], [3.751, 1.999, 7.805], [1.385, 1.006, 8.055], [2.86, 7.541, 8.376], [0.318, 7.122, 8.813], [2.566, 1.809, 8.922], [0.106, 4.657, 9.191], [4.874, 5.478, 9.228], [2.184, 3.332, 9.354], [-1.948, 7.829, 9.542], [6.316, 0.836, 10.131], [2.873, 0.88, 10.206], [1.556, 7.848, 10.911], [-1.085, 3.371, 11.02], [1.389, 5.478, 11.103], [3.622, 4.504, 10.999], [6.129, 1.794, 11.424], [3.756, 7.014, 11.508], [-0.803, 7.628, 11.762], [4.873, 1.211, 12.289], [0.327, 1.808, 12.521], [-2.058, 7.032, 12.609], [0.472, 4.338, 12.978], [2.735, 3.416, 12.958], [5.168, 5.478, 13.056], [2.549, 1.022, 13.064], [1.091, 7.918, 13.909], [-2.336, 7.98, 13.877], [6.066, 1.14, 14.704], [1.834, 5.47, 14.799], [-0.749, 3.544, 14.828], [3.978, 4.218, 14.862], [1.484, 7.023, 15.185], [3.844, 1.773, 15.308], [1.39, 1.26, 15.269], [2.68, 7.78, 16.026], [0.3, 6.844, 16.32], [2.543, 1.73, 16.292], [0.252, 4.434, 16.924], [4.872, 5.264, 16.836], [2.47, 3.214, 16.929], [-1.93, 7.521, 16.244], [-0.637, 1.744, 17.126], [2.536, 0.568, 17.468], [1.835, 7.92, 18.452], [-0.886, 3.65, 18.876], [2.0, 5.64, 18.39], [3.76, 4.389, 18.786], [-0.624, 2.05, 18.716], [4.512, 8.034, 18.458], [-0.186, 8.458, 19.777], [5.308, 1.18, 19.514], [0.923, 1.704, 19.28], [1.601, 0.274, 18.892], [3.351, 2.696, 22.156], [0.833, 1.834, 22.127], [5.355, 1.004, 21.633], [1.369, 4.482, 22.099], [-1.145, 3.596, 22.121], [1.9, 7.149, 22.185], [-0.624, 6.211, 22.166], [3.891, 5.36, 22.177], [-0.11, 8.844, 21.832], [-2.653, 8.015, 22.186], [4.373, 3.867, 24.456], [1.852, 2.991, 24.453], [-0.678, 2.105, 24.449], [2.368, 5.643, 24.451], [-0.142, 4.754, 24.466], [2.886, 8.307, 24.468], [0.371, 7.428, 24.431], [-2.139, 6.531, 24.469], [3.859, 1.222, 24.407], [-1.613, 9.175, 24.441], [3.36, 2.703, 26.741], [0.843, 1.822, 26.741], [5.357, 0.942, 26.741], [1.364, 4.464, 26.741], [-1.154, 3.584, 26.741], [1.884, 7.106, 26.741], [-0.633, 6.225, 26.741], [3.881, 5.345, 26.741], [-0.113, 8.867, 26.741], [-2.63, 7.987, 26.741], [4.373, 3.877, 29.111], [1.856, 2.996, 29.111], [-0.662, 2.116, 29.111], [2.376, 5.638, 29.111], [-0.141, 4.758, 29.111], [2.896, 8.28, 29.111], [0.379, 7.4, 29.111], [-2.138, 6.519, 29.111], [3.852, 1.235, 29.111], [-1.618, 9.161, 29.111]]}, "run_times": ["search of a film's placings with PET-MAD (104 atoms): 87 s on 16 vCPUs (AMD EPYC).", "r²SCAN+rVV10 relaxation of a slab, 5 runs (40 to 104 atoms): 40 to 339 s each on 16 vCPUs (AMD EPYC, Intel Xeon).", "r²SCAN+rVV10 levels of a slab (104 atoms): 204 s on 16 vCPUs (AMD EPYC)."]}